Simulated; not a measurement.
{"formula": "TcOF4", "space_group": "P6_3/m", "property": "effective masses", "method": {"name": "r²SCAN+rVV10 without spin–orbit coupling or phonons, as the bare bands' conductivity masses, averaged over each edge's carriers at 300 K", "program": "The DFT code and BoltzTraP2 26.3.1"}, "notes": ["A carrier's mass is the harmonic mean over directions.", "The distance to the next band is the least at one k-point, among the states within 0.1 eV of the edge.", "The moments are held in their order, which a real crystal may have lost at 300 K. Another order, even of nearly the same energy, can halve or double a heavy mass.", "Values are capped at 50 mₑ. A heavier mass is only rough, and the interpolation's noise can make it far too light.", "The remaining notes are on the crystal's structure and ground state.", "A real form can lie above another if it is made at high pressure or temperature. DFT can also misrank two forms, as r²SCAN puts rutile above anatase, and hcp Co above bcc.", "Another structure of this formula may hold other molecules, as an isomer does, and then isn't a form of the same compound.", "Without a U, the gap in r²SCAN+rVV10 of a compound with moments on an open d shell can be several times too narrow.", "r²SCAN+rVV10 can choose the wrong magnetic order, or give one to a crystal that really has none."], "caution": "Some of these results are doubtful; see the notes after them.", "values": {"electron_mass_mₑ": 49, "electron_masses_by_direction_mₑ": {"in the ab plane": 34, "along c": "over 50"}, "electron_density_of_states_mass_mₑ": 22, "effective_density_of_conduction_states_at_300_K_per_cm3": 2.6e+21, "conduction_bottom_at": "K", "distance_to_the_next_conduction_band_of_its_spin_eV": 0.0, "hole_mass_mₑ": "over 50", "hole_masses_by_direction_mₑ": {"in the ab plane": "over 50", "along c": "over 50"}, "hole_density_of_states_mass_mₑ": 45, "effective_density_of_valence_states_at_300_K_per_cm3": 7.6e+21, "valence_top_at": "K", "distance_to_the_next_valence_band_of_its_spin_eV": 0.0}, "structure": {"cell": {"a": 8.88, "c": 7.802}, "sites": [["Tc", "6h", 0.0577, 0.3976, 0.25], ["O", "6h", 0.4752, 0.1493, 0.25], ["F", "6h", 0.0767, 0.2022, 0.25], ["F", "6h", 0.1501, 0.6431, 0.25], ["F", "12i", 0.1128, 0.4205, 0.0191]], "relaxed_in": "r²SCAN+rVV10", "starting_structure": "a measured one from the Crystallography Open Database"}, "ground_state": {"method": "r²SCAN+rVV10", "program": "dft", "energy_above_hull_meV_per_atom": 13, "magnetic_order": "antiferromagnetic", "kind_of_order_is_decided_in_this_method": false}, "notes_on_the_results": {"notes": ["Electrons, whose edge lies at K: 33.9 mₑ in the ab plane and 350 along c, with a harmonic mean of 48.6. Their density-of-states mass, with all bands and valleys, is 22.1 mₑ. At the edge's own wavevector, the next band of its spin lies 0.06 eV higher. Among the states within 0.1 eV of the edge, that vertical distance falls to zero.", "Holes, whose edge lies at K: 3200 mₑ in the ab plane and 2500 along c, with a harmonic mean of 2900. Their density-of-states mass, with all bands and valleys, is 45.0 mₑ. At the edge's own wavevector, the next band of its spin lies 0.01 eV lower. Among the states within 0.1 eV of the edge, that vertical distance falls to zero.", "The gap of these bands, 1.79 eV, is well under HSE06's, 3.45, so their edges may be other states than the real ones, or have other shapes.", "The remaining notes are on the crystal's structure and ground state.", "The crystal lies 13 meV per atom above another structure of this formula, one built by analogy with a form of ReOF₄, in space group C2/c.", "The magnetic order is undecided, since the lowest states are too close to rank with confidence."], "on_the_method": {"known_error": "We have no test on magnets or on crystals of molecules or on bands as narrow as its electrons' and holes', whose masses depend strongly on the functional, and whose real carriers often hop as small polarons."}}, "run_times": {"this_property": ["r²SCAN+rVV10 single point with band energies, 4 runs (36 atoms, 5×5×5 k-mesh, spin-polarised): from 58 s (bands at 20 k-points) to 7.2 min (bands at 320 k-points) on 16 vCPUs (Intel Xeon), summing to 16 min.", "BoltzTraP2, band interpolation and Boltzmann transport (36 atoms, 28 bands, 27 irreducible k-points): 7 s on 4 vCPUs (AMD EPYC).", "Together these used 4.4 vCPU-hours."]}}